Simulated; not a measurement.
{"material": "amorphous SiO₂/largely crystalline HfO₂ with an oxide layer of 75% Li and 25% Ca", "family": "dipole layers between amorphous silica and largely crystalline hafnia", "design": {"dopant": "Li", "codopant": "Ca", "share": 25}, "added_cations_1e14_per_cm2": {"Ca": 1.81, "Li": 5.44}, "method": "Learned potentials made this structure. NEP89 quenched the two films, and PET-MAD relaxed them, and then, with every mass set to 25 u, melted the middle of the stack at 5000 K, held it at 3200 K for 4.5 ps, cooled it to 1400 K in 9 ps and then to 100 K, and relaxed it. r²SCAN at 500 eV (PAW, Γ point, dipole correction) then relaxed it for up to 12 steps, towards 0.12 eV/Å. Atoms tagged 0 stayed where the potentials put them, and those tagged 2 moved as one body. The undoped stacks' and crystalline oxides' values were calculated beforehand in the DFT code, with the same PAW files. A threshold shift is the vacuum step of a blank, which is the same stack with a layer of HfO₂, less this stack's.", "check_against_measurements": "This method missed its check: for six elements, differences between mean shifts were 0.32 V off, where 0.25 was allowed and predicting no change gives 0.44. That supports a large change's direction, and not its size. The other quantities are unchecked. No measured shift was compared for Ca. No measured shift was compared for Li.", "limits": "There is no silicon channel, gate metal or fixed charge, and the layer was put at the interface by hand. The potentials have no explicit long-range electrostatics. PET-MAD's energies favour large dipoles more than r²SCAN's do, so it probably exaggerates differences between layers. The slab's free faces can set its gap. The melt's height is fixed by an assumed volume for each oxide, which the added thickness mostly repeats.", "note": "This is one small glass. Its step scatters from glass to glass by 0.6 to 1.2 V, depending on the layer, so only the mean of many is a prediction. A state's shares are as the DFT code divides it among the atoms, and another division would give other shares.", "zero_of_the_shifts": "The blank only adds HfO₂ to HfO₂, which should shift nothing, yet its vacuum step lies 0.26 ± 0.05 V from that of the stack with no layer, for an unknown cause. So the zero of these shifts is unsure by about that much, and those from the blank were mostly more negative than the measured ones.", "threshold_shift_of_all_cells_V": {"mean": -0.872, "standard_error": 0.086, "cells": 127, "mean_from_the_stack_with_no_layer": -0.613}, "r2SCAN": {"vacuum_step_hafnia_less_silica_eV": 0.158, "slab_gap_eV": 3.78, "highest_filled_state_shares": {"O": 0.95, "Si": 0.0, "Hf": 0.05, "Ca": 0.0, "Li": 0.0}, "lowest_empty_state_shares": {"O": 0.66, "Si": 0.22, "Hf": 0.04, "Ca": 0.01, "Li": 0.07}, "threshold_shift_V": -1.982, "largest_force_left_eV_per_angstrom": 0.411, "dopants": {"Ca": {"effective_coordination_number": 4.89, "oxygen_bond_angstrom": 2.376, "share_of_its_oxygens_on_Si": 0.3, "share_of_its_oxygens_on_Hf": 0.8}, "Li": {"effective_coordination_number": 2.78, "oxygen_bond_angstrom": 1.911, "share_of_its_oxygens_on_Si": 0.64, "share_of_its_oxygens_on_Hf": 0.5}}, "Si_O_Si_bridges": 44, "oxygens_on_one_Si": 8, "O_O_bonds": 0}, "structure_from_the_learned_potentials": {"cell_angstrom": [10.5, 10.5, 28.0], "elements": "O Si O O O O O O Si Si O O O Si O O O Si O O Si O O O Si Si O Si Si Si Si O O O O O O Si Si O Si O Si O O O O O Si Si O O O Si O O O Si O O Si O Si O O Si Si O O O O O Hf O O O Hf O O O O O O O O O Hf O Hf O O O O O O O Hf O O O O O Hf O Hf O O O Hf O Hf Hf Hf O O O Hf O Hf Hf O O O Hf Hf O Hf O Hf O O Hf O O O Hf O Hf Hf Hf O Hf O O O O O Ca O Li Li Li Li Li O Li Ca", "tags": "1100001100011111010100011011000110001000100101011100010010010101011010002121112222112222121221221112211112122222121211112112212221221111121221111111111111111", "positions_angstrom": [[1.52, 4.638, 10.957], [0.682, 1.274, 9.427], [7.84, 9.416, 5.822], [8.157, 5.403, 7.612], [1.144, 0.239, 6.069], [3.814, 4.537, 5.81], [7.171, 8.856, 10.296], [6.787, 0.901, 9.846], [5.002, 1.686, 6.345], [2.759, 5.348, 6.772], [5.724, 2.92, 5.599], [5.966, 2.065, 12.739], [4.718, 9.789, 10.352], [6.187, 0.67, 13.552], [9.839, 3.942, 12.356], [3.609, 6.035, 11.837], [7.448, 3.324, 9.12], [10.478, 3.988, 10.926], [1.737, 1.59, 8.191], [2.597, 9.638, 12.429], [8.158, 5.497, 5.984], [0.932, 2.723, 5.871], [3.029, 6.828, 6.191], [9.563, 4.936, 9.903], [9.971, 8.237, 11.909], [9.995, 9.21, 8.875], [10.048, 8.348, 10.25], [2.617, 4.774, 12.174], [6.322, 9.556, 6.388], [4.019, 7.942, 6.807], [8.679, 4.283, 8.662], [5.478, 5.86, 10.07], [0.312, 6.945, 12.277], [1.177, 5.092, 6.671], [6.14, 9.698, 8.006], [0.122, 8.522, 5.826], [1.113, 1.332, 13.244], [4.744, 5.787, 8.669], [5.435, 4.437, 6.053], [9.903, 0.354, 8.924], [5.237, 6.109, 11.654], [5.652, 0.36, 5.728], [0.051, 3.935, 6.449], [5.907, 4.757, 12.292], [9.838, 3.474, 7.844], [5.218, 2.968, 10.362], [8.956, 8.503, 7.862], [1.442, 0.449, 10.616], [1.318, 0.059, 12.281], [6.214, 2.277, 9.255], [4.578, 7.365, 8.243], [5.369, 8.294, 5.975], [9.338, 4.465, 5.495], [7.076, 8.606, 11.892], [8.583, 6.984, 5.584], [2.973, 9.179, 6.716], [0.075, 2.536, 10.227], [1.333, 9.26, 6.673], [5.412, 1.902, 7.89], [3.705, 3.505, 12.475], [9.041, 8.372, 6.24], [6.932, 10.065, 12.587], [1.845, 1.586, 6.572], [8.446, 7.933, 12.404], [5.596, 4.886, 7.616], [5.27, 3.275, 11.953], [6.11, 9.917, 9.61], [3.397, 1.702, 6.162], [10.413, 9.696, 12.445], [3.217, 5.222, 8.355], [0.969, 8.95, 8.23], [6.674, 5.241, 5.355], [6.444, 7.704, 22.219], [1.674, 10.205, 15.533], [10.4, 5.966, 22.592], [3.836, 4.45, 16.994], [8.356, 2.14, 16.194], [6.486, 9.967, 17.813], [2.342, 9.462, 22.64], [5.147, 9.453, 22.589], [2.66, 4.206, 20.816], [10.441, 4.218, 20.629], [7.176, 8.463, 15.721], [9.267, 2.336, 18.955], [2.343, 5.956, 22.633], [7.916, 0.708, 20.828], [6.442, 0.705, 22.216], [7.588, 9.458, 22.645], [10.232, 0.457, 18.54], [10.447, 0.709, 20.632], [8.081, 4.205, 16.881], [10.392, 2.469, 22.583], [2.666, 0.707, 20.824], [3.681, 6.125, 15.03], [5.197, 7.699, 20.63], [7.919, 7.712, 20.834], [5.821, 9.762, 15.941], [3.837, 2.418, 18.982], [2.33, 2.812, 15.604], [5.19, 4.204, 20.623], [2.336, 2.461, 22.634], [1.485, 1.257, 17.631], [5.236, 0.842, 18.532], [9.307, 6.05, 18.944], [2.457, 3.051, 17.7], [10.449, 7.723, 20.64], [1.936, 4.783, 13.61], [7.913, 4.213, 20.822], [3.781, 5.956, 21.106], [7.584, 2.458, 22.634], [9.031, 5.962, 21.118], [1.193, 4.21, 22.212], [0.728, 1.469, 15.392], [5.196, 0.7, 20.628], [3.89, 9.75, 18.978], [5.146, 5.949, 22.584], [3.651, 4.183, 14.905], [4.19, 0.678, 16.82], [0.301, 7.621, 18.436], [9.81, 4.167, 18.286], [5.141, 2.457, 22.581], [9.365, 2.019, 14.522], [9.472, 0.501, 16.639], [1.198, 7.712, 22.222], [1.193, 0.71, 22.217], [1.124, 9.481, 18.564], [3.782, 9.457, 21.111], [7.588, 5.955, 22.643], [9.026, 2.462, 21.109], [2.243, 7.328, 17.726], [10.398, 9.47, 22.603], [3.777, 2.458, 21.104], [9.831, 7.687, 16.812], [4.126, 8.618, 16.231], [9.156, 9.316, 19.008], [6.065, 4.2, 17.067], [5.593, 3.842, 15.19], [6.438, 4.206, 22.211], [2.705, 9.809, 17.317], [9.035, 9.462, 21.123], [2.667, 7.709, 20.827], [3.925, 6.718, 16.864], [1.256, 4.484, 18.237], [5.75, 6.18, 17.582], [6.93, 0.916, 14.987], [6.468, 2.293, 17.599], [4.871, 10.346, 13.991], [7.569, 7.798, 17.943], [10.271, 3.039, 16.587], [4.406, 9.452, 12.245], [0.541, 6.504, 10.397], [3.054, 9.788, 14.303], [9.016, 9.034, 15.819], [2.949, 9.766, 10.394], [5.832, 7.533, 12.178], [9.862, 2.139, 12.84], [10.339, 5.448, 13.895]]}, "structure_after_r2SCAN": {"cell_angstrom": [10.5, 10.5, 28.0], "elements": "O Si O O O O O O Si Si O O O Si O O O Si O O Si O O O Si Si O Si Si Si Si O O O O O O Si Si O Si O Si O O O O O Si Si O O O Si O O O Si O O Si O Si O O Si Si O O O O O Hf O O O Hf O O O O O O O O O Hf O Hf O O O O O O O Hf O O O O O Hf O Hf O O O Hf O Hf Hf Hf O O O Hf O Hf Hf O O O Hf Hf O Hf O Hf O O Hf O O O Hf O Hf Hf Hf O Hf O O O O O Ca O Li Li Li Li Li O Li Ca", "tags": "1100001100011111010100011011000110001000100101011100010010010101011010002121112222112222121221221112211112122222121211112112212221221111121221111111111111111", "positions_angstrom": [[1.482, 4.623, 10.984], [0.642, 1.321, 9.422], [7.84, 9.416, 5.822], [8.157, 5.403, 7.612], [1.144, 0.239, 6.069], [3.814, 4.537, 5.81], [7.144, 8.749, 10.239], [6.825, 0.857, 9.82], [5.002, 1.686, 6.345], [2.759, 5.348, 6.772], [5.724, 2.92, 5.599], [5.855, 1.859, 12.704], [4.728, 9.756, 10.34], [6.074, 0.416, 13.445], [9.778, 3.98, 12.404], [3.572, 5.919, 11.864], [7.448, 3.324, 9.12], [10.408, 4.017, 10.972], [1.737, 1.59, 8.191], [2.496, 9.554, 12.266], [8.158, 5.497, 5.984], [0.932, 2.723, 5.871], [3.029, 6.828, 6.191], [9.505, 4.93, 9.916], [9.97, 8.151, 11.852], [9.995, 9.21, 8.875], [10.066, 8.29, 10.202], [2.555, 4.683, 12.232], [6.322, 9.556, 6.388], [4.019, 7.942, 6.807], [8.679, 4.283, 8.662], [5.427, 5.784, 10.09], [0.403, 6.949, 12.278], [1.177, 5.092, 6.671], [6.14, 9.698, 8.006], [0.122, 8.522, 5.826], [0.988, 1.24, 13.166], [4.744, 5.787, 8.669], [5.435, 4.437, 6.053], [9.903, 0.354, 8.924], [5.203, 5.959, 11.691], [5.652, 0.36, 5.728], [0.051, 3.935, 6.449], [5.864, 4.587, 12.289], [9.838, 3.474, 7.844], [5.201, 2.867, 10.34], [8.956, 8.503, 7.862], [1.413, 0.482, 10.573], [1.215, -0.012, 12.19], [6.242, 2.24, 9.249], [4.578, 7.365, 8.243], [5.369, 8.294, 5.975], [9.338, 4.465, 5.495], [7.079, 8.452, 11.832], [8.583, 6.984, 5.584], [2.973, 9.179, 6.716], [0.024, 2.57, 10.226], [1.333, 9.26, 6.673], [5.412, 1.902, 7.89], [3.625, 3.349, 12.409], [9.041, 8.372, 6.24], [6.983, 9.911, 12.527], [1.845, 1.586, 6.572], [8.45, 7.753, 12.294], [5.596, 4.886, 7.616], [5.216, 3.119, 11.939], [6.126, 9.876, 9.613], [3.397, 1.702, 6.162], [10.303, 9.653, 12.339], [3.217, 5.222, 8.355], [0.969, 8.95, 8.23], [6.674, 5.241, 5.355], [6.01, 7.141, 21.825], [1.377, 9.714, 15.166], [9.966, 5.402, 22.198], [3.419, 4.074, 16.816], [8.077, 1.603, 16.134], [6.03, 9.385, 17.602], [1.908, 8.898, 22.246], [4.713, 8.89, 22.195], [2.226, 3.643, 20.422], [10.007, 3.654, 20.235], [7.02, 7.913, 15.627], [8.865, 1.739, 18.543], [1.908, 5.392, 22.24], [7.482, 0.144, 20.434], [6.008, 0.141, 21.822], [7.154, 8.894, 22.251], [9.976, -0.202, 18.216], [10.013, 0.145, 20.238], [7.728, 3.591, 16.776], [9.958, 1.905, 22.189], [2.232, 0.143, 20.43], [4.001, 5.492, 14.706], [4.763, 7.135, 20.237], [7.485, 7.148, 20.441], [5.625, 9.215, 15.679], [3.356, 1.942, 18.563], [2.093, 2.322, 15.475], [4.756, 3.64, 20.229], [1.902, 1.897, 22.24], [1.222, 0.694, 17.382], [4.733, 0.3, 18.161], [8.846, 5.575, 18.571], [1.873, 2.756, 17.448], [10.015, 7.159, 20.246], [1.834, 4.586, 13.64], [7.479, 3.649, 20.428], [3.346, 5.392, 20.712], [7.149, 1.894, 22.24], [8.597, 5.398, 20.725], [0.758, 3.646, 21.818], [0.475, 0.995, 15.251], [4.762, 0.137, 20.234], [3.416, 9.176, 18.613], [4.711, 5.386, 22.19], [3.496, 3.614, 14.784], [3.88, 0.029, 16.401], [0.221, 6.652, 17.92], [9.391, 3.688, 18.078], [4.707, 1.893, 22.187], [9.127, 1.769, 14.501], [9.264, -0.026, 16.325], [0.764, 7.148, 21.828], [0.759, 0.147, 21.823], [0.657, 8.674, 17.972], [3.348, 8.894, 20.717], [7.154, 5.391, 22.249], [8.592, 1.898, 20.715], [2.171, 6.824, 17.236], [9.964, 8.906, 22.209], [3.343, 1.894, 20.711], [9.96, 6.699, 16.16], [3.927, 8.082, 15.756], [8.662, 8.871, 18.633], [5.691, 3.568, 17.113], [5.322, 3.074, 15.256], [6.004, 3.642, 21.817], [2.368, 9.106, 16.902], [8.601, 8.898, 20.729], [2.233, 7.146, 20.433], [3.904, 6.216, 16.484], [0.79, 4.534, 17.94], [5.533, 5.595, 17.488], [6.718, 0.511, 14.942], [6.143, 1.696, 17.585], [4.782, 10.012, 13.73], [7.075, 7.319, 18.01], [10.274, 2.611, 16.602], [4.281, 9.138, 12.099], [0.986, 6.541, 10.541], [2.96, 9.62, 14.117], [8.855, 8.352, 15.789], [2.97, 9.951, 10.352], [5.825, 7.396, 12.154], [9.754, 2.212, 12.914], [10.302, 5.597, 14.083]]}, "run_times": ["melt and quench of 2 cells with the learned potential PET-MAD, 64 runs (157 atoms): 1,968 to 5,883 s each on 4 vCPUs (AMD EPYC, Intel Xeon).", "r²SCAN relaxation, 127 runs (157 atoms): 94 to 970 s each on 16 vCPUs (AMD EPYC, Intel Xeon).", "HSE06 single point, 4 runs (157 atoms): 369 to 795 s each on 16 vCPUs (AMD EPYC, Intel Xeon)."]}